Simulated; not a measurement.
{"step": "AlH* → Al* + H*", "face": "CoAl(110)", "about": "Part of a network of reactions for the thermal atomic layer deposition of CoAl on itself. The slab was cut from the crystal at rev-vdW-DF2's lattice (a = 2.839 Å), and is 6.2 Å thick, with its lowest 50% of atoms held and Al and Co outermost. It's the face that NiAl and RhAl have lowest in rev-vdW-DF2, and its surface energy is 5% above that of CoAl's own lowest, (210), at the middle of the film's range of chemical potentials. In rev-vdW-DF2's tests of this slab with Cl, CO and an adatom, a finer k-mesh than the energies' moved an energy of adsorption by up to 0.02 eV (0.8%), a wider cell (where the site was the same) by 0.006 eV (0.3%), and more held layers by 0.04 eV (1.9%), where the percentages are of those energies' mean size. The clean slab has no moment in rev-vdW-DF2, but r²SCAN+rVV10 has a magnetic state that is 41 meV an atom lower, which isn't used.", "method": "Plane-wave PAW DFT in our DFT code. rev-vdW-DF2 made the structures and vibrations, from starts that learned potentials proposed, and r²SCAN+rVV10, optB88-vdW and RPBE are single points on those structures. optB88-vdW is close kin to rev-vdW-DF2, so their agreement shows little, and RPBE has no dispersion, so it binds large fragments too weakly. A star marks what is adsorbed. Each fragment is alone in its cell on a clean face, where a film that grows is crowded and rough. Energies are electronic, with no zero-point energy unless they say so. The slab is Al32Co32, with its lowest 32 atoms held, in a cell of 0.91 nm² by 22.5 Å, with a dipole correction. Its k-mesh is 2×2 shifted for structures and 3×3 shifted for energies, which are extrapolated from a Gaussian smearing of 0.2 eV. Each energy had a search for lower electronic states. rev-vdW-DF2's also tested for a magnet, and the other methods have spin only where it found one. Wavenumbers are with the slab held still, so by the reduced mass the stretch of a bond to one of its atoms is too low, by up to about half where that atom is much the lighter. Reactants and products are each at their lowest found, and apart, from runs that aren't among those timed here. Atoms count as bonded within 1.22 times the sum of their covalent radii plus 0.1 Å, and hollows of different stacking aren't told apart.", "search": "The learned potential PET-MAD began 18 scans and 40 guesses with the bonds half made, and refined the lowest, which it also tried at 24 other places. Another learned potential climbed from 32 copies of the lowest tops. DFT tried 1 of the lowest paths, and a lower one may exist. Moves between sites and conformers are taken to be faster than the step. One calculator jumped between all these structures, which is the likely cause of any warning on its trajectory's energy.", "known_errors": ["Against 15 barriers of small molecules on Ru, Rh, Ir and NiAl, derived from measurements (three are those of functionals that match molecular beams, one of them RPBE), the mean absolute error was 0.41 eV (46% of the mean size) in rev-vdW-DF2, 0.50 (55%) in r²SCAN+rVV10, 0.35 (39%) in optB88-vdW and 0.16 (18%) in RPBE. On average rev-vdW-DF2 put the 7 from the gas 0.56 eV (77%) too low, the 5 splittings on the surface 0.29 eV (31%) too low and the 3 recombinations 0.28 eV (22%) too high. In rev-vdW-DF2, 29 differences between them of over 0.2 eV (0.87 on average) were 58% off, and 86% had the right sign. So rev-vdW-DF2 missed our pass mark (0.2 eV and 25%, with differences under 50% off and 85% right in sign). RPBE met it. Trends between faces are barely tested. No measured case had a halogen, a precursor or a large ligand, or was on Mo or a silicide.", "In all 26 whole reactions that were checked against tabulated enthalpies (of metal halides, carbonyls and RuO₄), all four methods put the way from the gaseous precursor to the film too far uphill, by a mean 1.6 to 1.9 eV a molecule (47% to 57% of the mean size). Their spread doesn't show this error, and how it's shared among the steps is unknown.", "A random 162 steps were searched again on PET-MAD alone, about three times as hard and from another seed. In rev-vdW-DF2 its top was over 0.1 eV lower (about 14% of a typical barrier) in 24, and that much higher in 11. Only 10 of the lower ones were converged saddles that lead to the products, and those were at most 0.5 eV lower.", "As a test of the program alone, VASP made r²SCAN+rVV10 single points on the same structures for 1099 steps of smaller fragments without spin. Its barriers differed from our DFT code's by a mean 0.004 eV (0.6% of their mean size), and by at most 0.03."], "outcome": "The top is a saddle that was converged on DFT's forces, with a negative curvature along its mode. DFT relaxations from its two sides gave the structures before and after it. Those could stop at 0.05 eV/Å, so either may be a shelf and no true minimum.", "top_above_the_reactants_eV": {"rev-vdW-DF2": 0.16, "r²SCAN+rVV10": 0.16, "optB88-vdW": 0.23, "RPBE": 0.3, "range": "0.14 eV, 66% of their mean size (0.07 eV without RPBE)"}, "reaction_energy_eV": {"rev-vdW-DF2": -0.25, "r²SCAN+rVV10": -0.26, "optB88-vdW": -0.16, "RPBE": -0.08, "range": "0.18 eV, 96% of their mean size (0.10 eV without RPBE)", "signs": "agree"}, "rates": {"about": "By transition-state theory, at kT/h over the highest in free energy of the top and the two sides, with no tunnelling, diffusion or count of equivalent paths. Where two fragments meet, a constant is per site, and is to be multiplied by both coverages. The adsorbate's atoms vibrate harmonically on a rigid slab, with imaginary modes and those under 50 cm⁻¹ raised to that, which understates the entropy of what is loosely bound.", "°C": [200, 300, 400], "forward": {"rev-vdW-DF2_zero_point_change_to_the_top_eV": -0.05, "rev-vdW-DF2_prefactor_over_the_top_at_300_°C_per_s": "1.1e+13", "log10_rate_constant_per_s": {"rev-vdW-DF2": [11.8, 12.1, 12.3], "r²SCAN+rVV10": [11.8, 12.0, 12.2], "optB88-vdW": [11.1, 11.4, 11.7], "RPBE": [10.3, 10.8, 11.2], "range": [1.5, 1.3, 1.1], "range_without_RPBE": [0.7, 0.7, 0.6]}}, "backward": {"rev-vdW-DF2_zero_point_change_to_the_top_eV": -0.04, "rev-vdW-DF2_prefactor_over_the_top_at_300_°C_per_s": "1.7e+13", "log10_rate_constant_per_s": {"rev-vdW-DF2": [9.3, 10.0, 10.5], "r²SCAN+rVV10": [9.0, 9.8, 10.4], "optB88-vdW": [9.4, 10.1, 10.6], "RPBE": [9.5, 10.2, 10.7], "range": [0.5, 0.4, 0.3], "range_without_RPBE": [0.4, 0.3, 0.2]}}}, "in_rev-vdW-DF2": {"apart": {"AlH*": "Al to 2 Al and 2 Co", "Al*": "Al to 2 Al and 2 Co", "H*": "H to 2 Co"}, "along_the_path": {"before": {"eV_against_the_top_on_the_structures_mesh": 0.0, "parting_Al1–H2_Å": 1.98, "bonded": "Al to 2 Al and 2 Co; H to 1 Co"}, "top": {"eV_against_the_top_on_the_structures_mesh": 0.0, "parting_Al1–H2_Å": 2.1, "bonded": "Al to 2 Al and 2 Co; H to 1 Co"}, "after": {"eV_against_the_top_on_the_structures_mesh": -0.3, "parting_Al1–H2_Å": 3.06, "bonded": "Al to 2 Al and 2 Co; H to 2 Co"}}, "at_the_top": {"bonds_to_the_slab_Å": {"Al1–Co(s)": [2.29, 2.35], "Al1–Al(s)": [2.76, 2.77], "H2–Co(s)": [1.54]}, "bader_charge_e": 0.58, "bader_charges_e": {"Al1": 0.92, "H2": -0.34}, "work_function_eV": {"clean": 5.0, "with_it": 4.61}, "d_band_centre_of_the_bonded_atoms_when_clean_eV": -0.72, "largest_move_of_a_slab_atom_Å": 0.13, "wavenumbers_cm-1": "229i 153 169 226 267 1690", "structure_Å": "Al1 0.00 0.00 1.71; H2 -1.35 -1.56 1.34; Al(s) -1.73 1.18 -0.10; Al(s) 1.68 -1.24 -0.09; Co(s) 0.79 1.12 -0.13; Co(s) -0.87 -1.24 -0.08"}}, "run_times": ["a search for a fragment's poses with the learned potential PET-MAD (66 atoms): 151 s on 16 vCPUs (AMD EPYC).", "a search for a step's saddles with the learned potential PET-MAD (66 atoms): 960 s on 16 vCPUs (AMD EPYC).", "rev-vdW-DF2 search for a saddle and its ends in our DFT code, with the learned potential PET-MAD choosing the steps (66 atoms): 270 s on 16 vCPUs (AMD EPYC).", "rev-vdW-DF2 relaxation of a slab in our DFT code (64 atoms): 17 s on 16 vCPUs (AMD EPYC).", "rev-vdW-DF2 single point on a slab in our DFT code, with a search for lower electronic states, 3 runs (64 to 66 atoms): 11 to 435 s each on 16 vCPUs (AMD EPYC).", "r²SCAN+rVV10 single point on a slab in our DFT code, with a search for lower electronic states, 2 runs (64 to 66 atoms): 62 to 128 s each on 16 vCPUs (AMD EPYC).", "optB88-vdW single point on a slab in our DFT code, with a search for lower electronic states, 2 runs (64 to 66 atoms): 23 to 31 s each on 16 vCPUs (AMD EPYC).", "RPBE single point on a slab in our DFT code, with a search for lower electronic states, 2 runs (64 to 66 atoms): 15 to 28 s each on 16 vCPUs (AMD EPYC).", "searches for saddles and their ends with a learned potential, and not DFT (66 atoms): 17 s on one shared H100.", "rev-vdW-DF2 force constants of an adsorbate by finite differences in our DFT code (66 atoms): 154 s on 16 vCPUs (AMD EPYC)."]}